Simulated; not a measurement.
{"formula": "La2RhSn6", "space_group": "Amm2", "property": "Bader charges", "method": {"name": "r²SCAN, with Bader's analysis of the density", "program": "our DFT code", "known_error": "In our tests on over 100 crystals, our DFT code's and VASP's mean charges of an element differed by 0.01 e in the median, and by about 0.3 e at most, in perchlorates, where our DFT code's match a calculation with all the electrons."}, "notes": ["Sites are numbered by element in the order of the structure's list, and are given only where an element's atoms differ by 0.05 e or more.", "A Bader charge is not an oxidation state: in a salt it's usually smaller, and in an alloy it also counts how the atoms share the space.", "Our own script averages the atoms' charges, and gives any maximum of the density on a bond between two like atoms of a non-metal or metalloid to those atoms.", "Electrons between the atoms, as in an electride, count as an atom's unless the density has a maximum there.", "The values leave out spin–orbit coupling."], "values": {"mean_charges_e": {"La": 1.46, "Rh": -1.13, "Sn": -0.3}, "charges_of_unlike_sites_e": {"La1": 1.53, "La2": 1.39, "Sn1": 0.09, "Sn2": -0.25, "Sn3": 0.14, "Sn4": -0.28, "Sn5": -0.67, "Sn6": -0.83}, "mean_basin_volumes_Å3": {"La": 24.1, "Rh": 22.8, "Sn": 29.3}}, "structure": {"cell": {"a": 4.528, "b": 4.47, "c": 24.382}, "sites": [["La", "2a", 0, 0, 0], ["La", "2a", 0, 0, 0.3343], ["Rh", "2b", 0.5, 0, 0.5548], ["Sn", "2a", 0, 0, 0.6111], ["Sn", "2a", 0, 0, 0.7289], ["Sn", "2b", 0.5, 0, 0.1122], ["Sn", "2b", 0.5, 0, 0.2305], ["Sn", "2b", 0.5, 0, 0.449], ["Sn", "2b", 0.5, 0, 0.8746]], "relaxed_in": "r²SCAN", "starting_structure": "a calculated one from the Alexandria database"}, "ground_state": {"method": "r²SCAN", "program": "our DFT code", "energy_above_hull_meV_per_atom": 30, "magnetic_order": "none"}, "run_times": {"this_property": ["Our DFT code, r²SCAN single point with Bader charges (9 atoms, 432 k-points): 75 s on 4 vCPUs (AMD EPYC)."]}}